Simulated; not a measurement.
{"molecule": "OsH", "what": "The cross section and rate for the ionisation of osmium monohydride by electrons, with its polarisability, in the gas", "formula": "HOs", "about": "Each species is calculated as one molecule in vacuum, in its lowest form found. Molecules are chosen to fill series, and some have never been made.", "series": ["The ions of MH, in the gas", "The ions of OsX, in the gas", "The ions of OsHₙ, in the gas"], "method": {"structure": "The lowest form found of the neutral, a quartet, from starts that the learned potential OrbMol-v2 proposed. It was relaxed in ωB97X-D3(BJ), in PySCF.", "cross_section": "The binary-encounter-Bethe (BEB) model of Kim and Rudd (Phys. Rev. A 50, 3954), a formula with no fitted constant, on the binding and kinetic energies of Hartree–Fock orbitals from PySCF 2.15.1. Those are in def2-TZVP. The level with the largest share (90%) of the orbital that ωB97X-D3(BJ)'s ion lacks is moved to ωB97M-V's vertical ionisation energy, as is any that lies above that, and the others keep Hartree–Fock's energies, which are often too deep. The rates depend strongly on those levels, so they're rougher than the peak. It's the total over all the ions that a collision gives, but leaves out excitation followed by autoionisation. Orbitals of like energies are listed together. Atoms beyond Ne have that basis uncontracted, and SBKJC core potentials, after Huo and Kim (Chem. Phys. Lett. 319, 576). Ionisation from those cores is left out.", "on_G₀W₀'s_levels": "The same sum, on ωB97X-D3(BJ)'s orbitals in that basis, with their binding energies from PySCF's G₀W₀ (density-fitted, by analytic continuation), and with no level moved. Each estimates a band of the photoelectron spectrum, without spin–orbit coupling, though beyond about 20 eV a real band often breaks up into satellites. Levels that DFT puts deeper than 40 eV only keep DFT's energies, and are marked so. A level's make-up is Löwdin's, in the free atoms' orbitals. Each spin has levels of its own, which only roughly stand for the ion's multiplets.", "dipole_and_polarisability": "ωB97M-V without its VV10 term, in PySCF, with all electrons in x2c-TZVPPall and diffuse functions. The polarisability is the electronic part alone, from the dipole in small static fields."}, "checks_against_measurements": ["On 1 measured peak cross section of a transition metal's compound, BEB on Hartree–Fock's levels is off by 0.30 Å² (2.0%), but that is too few to judge. BEB on G₀W₀'s levels is off by 9.7%.", "The rates, and the cross sections away from the peak, aren't checked.", "On 23 measured first photoelectron bands of transition metals' compounds (mostly closed shells), G₀W₀ is off by a mean of 0.25 eV (2.6%) and at most 0.7 eV, which passes the limit of 5% that was set beforehand. Their deeper levels aren't checked.", "On 16 measured polarisabilities (of hydrides, halides, three metallocenes and OsO4), ωB97M-V is off by a mean of 0.31 Å³ (3.6%), which passes the limit of 6% that was set beforehand, as do its trends. It had no case like this one, so this counts as unchecked."], "vertical_ionisation_energy_eV": {"ωB97M-V": 8.34, "PBE0-D3(BJ)": 8.11, "r²SCAN-D4": 8.16, "B2GP-PLYP-D3(BJ)": 8.23, "CCSD(T)": 8.14}, "Hartree–Fock_orbitals_[binding_eV,kinetic_eV,electrons]": [[6.7, 17.8, 1, "moved to the ionisation energy"], [9.3, 51.3, 1], [9.8, 24.0, 1], [11.7, 54.5, 1], [12.8, 56.0, 3], [13.3, 23.0, 1], [13.8, 37.7, 1], [58.5, 57.4, 2], [59.8, 56.7, 1], [64.8, 55.8, 2], [66.0, 55.9, 1], [104.9, 43.1, 1], [109.3, 42.1, 1]], "BEB_cross_section_Å²": {"10 eV": 0.296, "12 eV": 0.863, "15 eV": 1.94, "20 eV": 3.57, "30 eV": 5.38, "50 eV": 6.47, "70 eV": 6.53, "100 eV": 6.2, "200 eV": 4.83, "500 eV": 2.83, "1000 eV": 1.72}, "its_peak": {"eV": 62, "Å²": 6.55}, "BEB_rate_coefficient_for_Maxwellian_electrons_m³_per_s": {"kT = 2 eV": {"value": 4.3e-16, "with_the_methods'_highest_and_lowest_ionisation_energies": [4.3e-16, 4.7e-16]}, "kT = 3 eV": {"value": 2.7e-15, "with_the_methods'_highest_and_lowest_ionisation_energies": [2.7e-15, 2.9e-15]}, "kT = 5 eV": {"value": 1.4e-14, "with_the_methods'_highest_and_lowest_ionisation_energies": [1.4e-14, 1.4e-14]}, "kT = 10 eV": {"value": 5.8e-14, "with_the_methods'_highest_and_lowest_ionisation_energies": [5.8e-14, 6e-14]}}, "on_G₀W₀'s_levels": {"G₀W₀_levels_[binding_eV,kinetic_eV,electrons,make-up]": [[7.5, 28.1, 1, "57% Os 6s, 42% Os 5d"], [8.0, 50.7, 1, "100% Os 5d"], [9.2, 27.6, 1, "61% Os 6s, 35% Os 5d"], [9.6, 52.3, 1, "100% Os 5d"], [10.3, 53.8, 3, "100% Os 5d"], [12.3, 26.1, 1, "55% H 1s, 31% Os 5d"], [12.8, 30.2, 1, "46% H 1s, 42% Os 5d"], [54.2, 57.1, 3, "100% Os 5p", "DFT's"], [56.6, 56.5, 3, "100% Os 5p", "DFT's"], [96.1, 43.5, 2, "99% Os 5s", "DFT's"]], "BEB_cross_section_Å²": {"8 eV": 0.0798, "10 eV": 0.632, "12 eV": 1.57, "15 eV": 3.05, "20 eV": 4.92, "30 eV": 6.92, "50 eV": 8.03, "70 eV": 8.04, "100 eV": 7.57, "200 eV": 5.83, "500 eV": 3.37, "1000 eV": 2.03}, "its_peak": {"eV": 60, "Å²": 8.09}, "BEB_rate_coefficient_for_Maxwellian_electrons_m³_per_s": {"kT = 2 eV": 8.1e-16, "kT = 3 eV": 4.5e-15, "kT = 5 eV": 2.1e-14, "kT = 10 eV": 7.8e-14}, "agreement": "Its first level, at 7.45 eV, is 10% below ωB97M-V's vertical ionisation energy without its spin–orbit shift. Its peak is 24% above that on Hartree–Fock's levels, and its rate at kT = 3 eV is 65% above theirs."}, "in_ωB97M-V": {"dipole_moment_D": 1.53, "mean_polarisability_Å³": 7.64}, "atoms_in_ωB97X-D3(BJ)_Å": "Os 0.000 0.000 0.000; H -0.878 -1.301 -0.235", "run_times": ["ωB97X-D3(BJ) relaxations of a neutral species, with its vibrations, and its single points in four functionals and with spin–orbit coupling, and its ions at that structure, its Hartree–Fock orbitals and its dipole in small fields, in PySCF (2 atoms): 273 s on 4 vCPUs (AMD EPYC).", "ωB97X-D3(BJ) single points of a neutral and its cation, with the neutral's Hartree–Fock orbitals and G0W0 levels, in PySCF (2 atoms): 15 s on 4 vCPUs (AMD EPYC)."]}